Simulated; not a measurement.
{"formula": "CsRuP4O12", "space_group": "P2_1", "property": "relaxed structure and formation energy", "method": {"name": "r²SCAN", "program": "dft", "known_error": "On oxides and halides in our tests, it missed measured formation enthalpies by 0.07 eV per atom and volumes by 1% on average. Its competing phases and elements may have used any of our builds. Put on one zero, their energies agreed within 0.13 meV per atom in nine of ten, but about one magnetic run in fifty ended in another state."}, "notes": ["A learned potential took the relaxation's first steps, and DFT finished it. No distortion of lower symmetry was looked for, except any that an order of spins or orbitals brings, so the crystal may be unstable against one.", "The hull is built from a list of measured and predicted phases of these elements, in the same method. Most of those were relaxed by a learned potential and then loosely by DFT, which in a few left the potential's cell as it was.", "In our tests the cohesive energies of 22 transition metals missed by 0.4 eV per atom on average, and a compound carries its elements' errors in proportion.", "A label such as P1 counts that element's sites, in the structure's order.", "The formation energy is relative to bcc Cs, hcp Ru, black P (measured enthalpies usually start from red P or else from white P, which lies higher) and O₂ molecules.", "Our list of phases has no other structure of this formula, so none was compared.", "The calculation leaves out spin–orbit coupling, which is strong on Ru, and can change or remove the moments, and with them the order and any gap.", "r²SCAN can choose the wrong magnetic order, or give one to a crystal that really has none."], "caution": "Some of these results are doubtful; see the notes after them.", "structure": {"cell": {"a": 5.197, "b": 13.422, "c": 7.597, "beta": 101.1}, "sites": [["Cs", "2a", 0.0804, 0.0026, 0.3323], ["Ru", "2a", 0.0066, 0.2683, 0.0131], ["P", "2a", 0.2886, 0.6831, 0.3543], ["P", "2a", 0.3807, 0.3207, 0.4001], ["P", "2a", 0.4753, 0.1325, 0.9448], ["P", "2a", 0.4651, 0.9044, 0.9277], ["O", "2a", 0.1404, 0.2771, 0.2808], ["O", "2a", 0.1306, 0.7679, 0.2537], ["O", "2a", 0.1606, 0.5886, 0.3798], ["O", "2a", 0.1954, 0.8977, 0.9721], ["O", "2a", 0.2085, 0.1398, 0.994], ["O", "2a", 0.3042, 0.6829, 0.9313], ["O", "2a", 0.32, 0.3479, 0.9562], ["O", "2a", 0.3566, 0.3822, 0.5549], ["O", "2a", 0.433, 0.7255, 0.543], ["O", "2a", 0.4459, 0.8809, 0.7219], ["O", "2a", 0.4492, 0.5178, 0.0524], ["O", "2a", 0.4602, 0.1643, 0.743]], "relaxed_in": "r²SCAN", "before_relaxation": {"source": "a guess, made by putting other elements into another crystal's structure, and relaxing or resizing it with learned potentials", "space_group": "P2_1", "cell": {"a": 5.238, "b": 13.526, "c": 7.54, "beta": 101.06}, "sites": [["Cs", "2a", 0.0833, 0, 0.335], ["Ru", "2a", 0.0002, 0.2685, 0.011], ["P", "2a", 0.2953, 0.6831, 0.3572], ["P", "2a", 0.3753, 0.32, 0.4016], ["P", "2a", 0.4721, 0.1325, 0.9431], ["P", "2a", 0.4722, 0.9045, 0.9272], ["O", "2a", 0.1319, 0.2814, 0.2817], ["O", "2a", 0.1394, 0.7675, 0.2578], ["O", "2a", 0.1673, 0.5894, 0.3816], ["O", "2a", 0.2092, 0.8951, 0.9772], ["O", "2a", 0.2118, 0.1414, 0.9972], ["O", "2a", 0.304, 0.6826, 0.936], ["O", "2a", 0.3058, 0.3507, 0.9591], ["O", "2a", 0.361, 0.3798, 0.561], ["O", "2a", 0.446, 0.7232, 0.5474], ["O", "2a", 0.4498, 0.8793, 0.7205], ["O", "2a", 0.4523, 0.5185, 0.0572], ["O", "2a", 0.454, 0.1651, 0.7407]]}}, "values": {"formation_energy_eV_per_atom": -2.139, "energy_above_hull_meV_per_atom": 0, "cohesive_energy_eV_per_atom": 5.17, "band_gap_eV": 0.9, "gap_is_direct": true, "least_direct_gap_eV": 0.9, "density_g_per_cm3": 3.51, "volume_Å3_per_atom": 14.45, "magnetic_order": "ferromagnetic", "kind_of_order_is_decided_in_this_method": false, "net_moment_μB_per_formula_unit": 1.0, "dimensions_of_bonding": 3, "is_polar": true, "nearest_neighbours_Å": {"P–O": 1.46, "Ru–O": 2.02, "Cs–O": 2.96}, "neighbours": {"Cs": "13 O at 2.96 to 4.00 Å [3 more O at 4.16 to 4.28 Å]", "Ru": "6 O at 2.02 to 2.09 Å [RuO₆ octahedron, angles 86 to 94°]", "P1, P2, P3 and P4": "4 O at 1.46 to 1.64 Å", "O1, O5, O6 and O7": "1 P at 1.49 to 1.51 Å, 1 Ru at 2.02 to 2.09 Å (P–O–Ru 126 to 135°) and 1 Cs at 3.33 to 3.72 Å", "O2 and O4": "1 P at 1.51 to 1.52 Å, 1 Ru at 2.02 to 2.04 Å (P–O–Ru 124 to 125°) and 1 Cs at 3.23 Å", "O3": "1 P at 1.46 Å and 1 Cs at 2.96 Å", "O8": "1 P at 1.46 Å and 2 Cs at 3.04 and 3.31 Å", "O9, O10 and O11": "2 P at 1.58 to 1.63 Å (133 to 150° apart) and 1 Cs at 3.59 to 3.91 Å", "O12": "2 P at 1.58 and 1.64 Å (126° apart)"}, "shortest_distances_of_other_pairs_Å": {"Cs–P": 3.97}, "lowest_mixture_of_other_formulas": [{"formula": "RuP3O9", "space_group": "P-1", "share_of_atoms": 0.722, "formation_energy_eV_per_atom": -2.009, "structure_is_from": "the Materials Project"}, {"formula": "CsPO3", "space_group": "P2_1/c", "share_of_atoms": 0.278, "formation_energy_eV_per_atom": -2.452, "structure_is_from": "the Materials Project"}], "energy_above_that_mixture_meV_per_atom": -8}, "notes_on_the_results": {"notes": ["The lowest orders that were compared lie within 1 meV per magnetic atom of each other, so in this method the crystal would order only below about 10 K, if at all, unless other pairs of spins couple more strongly.", "Through its 6 O, Ru shares corners with 6 P. Through their 4 O, P1 and P2 each share corners with 1 Ru and 2 P (P–O–P 126 to 137°). Through their 4 O, P3 and P4 each share corners with 2 Ru and 2 P (P–O–P 126 to 150°). That count leaves out Cs.", "The relaxed crystal is itself among the listed phases, one built by analogy with a form of CsMnP₄O₁₂.", "The magnetic order is undecided, since the lowest states are too close to rank with confidence.", "The band gap is direct, at the zone-boundary point k = (0.5, 0, 0). Both edges of the gap belong to the minority spin. The valence bands are as high at the zone-boundary point k = (0.5, 0, −0.5), to within 0.01 eV. Here k is in the reciprocal axes of the conventional cell.", "Without a U, the gap in r²SCAN of a compound with moments on an open d shell can be several times too narrow."]}, "run_times": {"relaxation_and_ground_state": ["The learned potential PET-MAD, first guess at the structure, which DFT may not use (36 atoms): 19 s on 4 vCPUs (AMD EPYC).", "r²SCAN single point, 20 runs: from 20 s (36 atoms, 40 k-points, light settings) to 2.8 min (36 atoms, 96 k-points, spin-polarised) on 16 vCPUs, summing to 18 min.", "r²SCAN relaxation (36 atoms, 40 k-points, spin-polarised, 7 steps): 50 s on 16 vCPUs (AMD EPYC).", "r²SCAN single point with band energies, 3 runs (36 atoms, 80 k-points, spin-polarised): from 54 s (bands at 22 k-points) to 3.5 min (bands at 58 k-points) on 16 vCPUs, summing to 7.7 min.", "Together these used 7.2 vCPU-hours."]}}